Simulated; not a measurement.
{"formula": "Sn2O(SO4)", "space_group": "P-42_1c", "property": "electronic permittivity and Born charges", "method": {"name": "HSE06 perturbation theory, with the ions held, on the structure from r²SCAN", "program": "dft", "known_error": "In our tests of HSE06 on 19 crystals without moments, the electronic permittivity was typically 2% from the measured one, and at worst 35% too low."}, "notes": ["The indices and the reflectance, at normal incidence, hold well below the gap and above the vibrations, and the polarisability is by Clausius and Mossotti's relation. A single permittivity is a mean over directions, and the single index and the reflectance follow from the mean electronic permittivity. The principal indices are listed lowest first, and the birefringence is their spread.", "Tensors have x along a and y in the plane of a and b, and a Born tensor is that of the atom at its site's listed position, with a row for each direction of the field. An element's sites are numbered in the structure's order.", "The structure's stability wasn't tested in HSE06.", "The values leave out spin–orbit coupling.", "The remaining notes are on the crystal's structure and ground state.", "The gap in r²SCAN is typically 20 to 30% too narrow, by our tests."], "caution": "Some of these results are doubtful; see the notes after them.", "structure": {"cell": {"a": 10.979, "c": 8.974}, "sites": [["Sn", "8e", 0.005, 0.1618, 0.1337], ["Sn", "8e", 0.0154, 0.2896, 0.757], ["S", "8e", 0.2072, 0.7925, 0.5078], ["O", "8e", 0.0169, 0.1266, 0.8881], ["O", "8e", 0.102, 0.8322, 0.5989], ["O", "8e", 0.1521, 0.321, 0.438], ["O", "8e", 0.1583, 0.7151, 0.0055], ["O", "8e", 0.1653, 0.1871, 0.65]], "relaxed_in": "r²SCAN", "starting_structure": "a calculated one from the Materials Project"}, "values": {"electronic_permittivity": 3.41, "refractive_index": 1.85, "principal_refractive_indices": [1.843, 1.843, 1.85], "birefringence": 0.007, "reflectance_below_the_gap": 0.088, "electronic_polarisability_Å3_per_formula_unit": 14.4, "electronic_permittivity_tensor": [[3.4, 0, 0], [0, 3.4, 0], [0, 0, 3.42]], "born_charges_e": [{"site": "Sn1", "mean": 2.8, "tensor": [[2.94, -0.28, 0.14], [-0.17, 2.67, 0.33], [0.02, 0.2, 2.78]]}, {"site": "Sn2", "mean": 3.04, "tensor": [[3.32, 0.3, 0.36], [0.11, 2.61, -0.39], [0.13, 0.05, 3.2]]}, {"site": "S", "mean": 4.28, "tensor": [[4.14, -0.92, -0.51], [-0.62, 3.97, -0.87], [-0.58, 0.32, 4.73]]}, {"site": "O1", "mean": -2.38, "tensor": [[-2.13, 0.08, 0.21], [0.13, -2.72, 0.28], [-0.04, 0.52, -2.3]]}, {"site": "O2", "mean": -1.95, "tensor": [[-2.38, -0.06, 1.33], [0.07, -1.27, -0.02], [1.29, -0.13, -2.19]]}, {"site": "O3", "mean": -1.79, "tensor": [[-1.17, -0.07, 0.02], [0.02, -2.48, 0.68], [-0.2, 0.68, -1.74]]}, {"site": "O4", "mean": -1.88, "tensor": [[-3.02, 0.59, 0.07], [0.84, -1.29, 0.04], [-0.09, 0.02, -1.32]]}, {"site": "O5", "mean": -2.13, "tensor": [[-1.86, 0.24, 1.45], [0, -1.35, 0.31], [1.07, 0.11, -3.16]]}]}, "ground_state": {"method": "r²SCAN", "program": "dft", "energy_above_hull_meV_per_atom": 164, "magnetic_order": "none"}, "notes_on_the_results": {"notes": ["Those differ slightly, which adds to the error of any difference between the runs, and can by itself fail a check.", "The field's k-mesh was a little too coarse. So HSE06's response is corrected by two thirds of the change that r²SCAN shows from that mesh to a converged one, since HSE06's electronic permittivity changed by about that share in our tests. Uncorrected, the mean electronic permittivity is 3.36.", "The remaining notes are on the crystal's structure and ground state.", "Learned potentials relaxed some other structures of this formula and put them higher, and DFT didn't calculate them, so one may still be lower."]}, "run_times": {"this_property": ["HSE06 single point (64 atoms, 2 k-points): 36 s on 16 vCPUs (Intel Xeon).", "HSE06 DFPT permittivity and Born charges with their ground state (64 atoms, 2 k-points): 30 min on 32 vCPUs (Intel Xeon).", "r²SCAN DFPT permittivity and Born charges with their ground state (64 atoms, 2 k-points): 4.5 min on 16 vCPUs (Intel Xeon).", "r²SCAN DFPT permittivity and Born charges with their ground state (64 atoms, 3×3×3 k-mesh, further k-points of its own for the field's response): 64 s on 16 vCPUs (Intel Xeon).", "Together these used 18 vCPU-hours."]}}